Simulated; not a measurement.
{"formula": "K2Ti(OH)6", "space_group": "R-3", "property": "refractive index and optical absorption", "method": {"name": "r²SCAN+rVV10 by independent particles, moved to HSE06's gap, without excitons, local fields, phonons or spin–orbit coupling", "program": "dft", "known_error": "In our tests on 54 crystals with direct gaps over 1.2 eV, it missed the refractive index measured below the gap by 3% on average, while Abbe numbers were about a quarter too high, and absorption near the edge was often only half the measured."}, "notes": ["Local fields would lower the index and the absorption most for light polarised perpendicular to its layers. In our tests on four layered semiconductors, that index less the one within the layers was 0.2 to 0.6 too high, so a large birefringence may be half the real one, and a small one many times too small or of the wrong sign.", "The onsets share the error of HSE06's gap. In our tests on 35 oxides of early transition metals to which it gave over 4 eV, HSE06's gap was always wider than the measured one, mostly an edge of absorption, by 1.0 eV on average.", "Coordinates of k are in the reciprocal axes of the conventional cell.", "The remaining notes are on the crystal's structure and ground state.", "In a wide-gap oxide of Ti, V, Nb, Ta, Mo or W, the gap in r²SCAN+rVV10 is typically 0 to 15% below the measured edge of absorption, by our tests."], "structure": {"cell": {"a": 6.386, "c": 14.092}, "sites": [["K", "6c", 0, 0, 0.3477], ["Ti", "3a", 0, 0, 0], ["O", "18f", -0.0217, 0.2423, 0.0801], ["H", "18f", -0.0034, 0.7679, 0.8529]], "relaxed_in": "r²SCAN+rVV10", "starting_structure": "a guess, made by putting other elements into a known structure and scaling its cell"}, "values": {"refractive_index_at_long_wavelengths": 1.64, "electronic_permittivity": 2.69, "refractive_index_at_589_nm": 1.66, "refractive_index_at_589_nm_by_polarisation": {"across c": 1.65, "along c": 1.69}, "birefringence_at_long_wavelengths": 0.036, "birefringence_at_589_nm": 0.034, "abbe_number": 34, "onset_of_direct_absorption_at_1_per_μm_eV": 5.15, "onset_above_band_gap_eV": 0.09, "onset_of_direct_absorption_at_10_per_μm_eV": 5.51, "direct_absorption_at_589_nm_per_μm": 0, "efficiency_of_an_ideal_solar_cell_0.5_μm_thick_by_direct_absorption_percent": 0.0}, "ground_state": {"method": "r²SCAN+rVV10", "program": "dft", "energy_above_hull_meV_per_atom": 61, "magnetic_order": "none"}, "notes_on_the_results": {"notes": ["Every transition is moved up by 1.45 eV, which makes the least direct gap 5.06 eV, as in HSE06. That is also its band gap.", "The transition across r²SCAN+rVV10's least direct gap, at the zone-boundary point k = (0, 0, 1.5), is forbidden or nearly so: its Kane energy 2|p|²/m is under 0.01 eV. The first transition at that point whose mean Kane energy is 1 eV or more lies 1.93 eV higher.", "The polarisations' onsets lie close together: their spread, from where one reaches 1 per μm to where all do, is 0.05 eV.", "Up to 12 eV, the mean ε₂, smoothed by 0.1 eV, has peaks of 3.5 at 6.0 eV, 2.1 at 6.8 eV, 3.1 at 8.4 eV and 2.5 at 9.5 eV."]}, "run_times": {"this_property": ["HSE06 single point with band energies (15 atoms, 50 k-points, bands at 3 k-points): 13 s on 16 vCPUs (AMD EPYC).", "r²SCAN+rVV10 single point with independent-particle optics (15 atoms, 98 k-points, 81 bands, k·p interpolation between the k-points): 29 s on 4 vCPUs (Intel Xeon).", "r²SCAN+rVV10 single point with independent-particle optics (15 atoms, 98 k-points, 1 k-point for the optics, 30 empty bands): 19 s on 4 vCPUs (Intel Xeon).", "Together these used 6.7 vCPU-minutes."]}}